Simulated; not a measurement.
{"formula": "Zn3BeTe4", "space_group": "P-43m", "property": "Seebeck coefficient against doping and temperature", "of": {"carriers": "holes"}, "method": {"name": "Boltzmann equation at a constant relaxation time, on HSE06's bands with spin–orbit coupling, as our own script fitted them to its levels and r²SCAN's", "program": "The DFT code and BoltzTraP2 26.3.1"}, "notes": ["BoltzTraP2 interpolated the bands from 119 k-points that symmetry leaves distinct, and misses further points near the edges by about 2 meV.", "Each mass is that of one parabolic band with as many holes and the same conductivity or Seebeck coefficient.", "While one sign of carrier conducts, the coefficient depends on how the relaxation time changes with energy, and not on its length. The second set of values has scattering in proportion to the density of states, which in doped crystals missed measurements by more, nearly always falling short, and sometimes had the wrong sign.", "The highest power factor is sought among the dopings of 10¹⁷ to 10²¹ per cm³ that give the coefficient the carriers' own sign, and leave the Fermi level within 0.5 eV of the gap.", "Doping only moves the Fermi level in the static crystal's bands, which is crude at 10²¹ per cm³. Phonon drag and polarons are left out, and whether the crystal can be so doped or so heated isn't calculated.", "The remaining notes are on the crystal's structure and ground state.", "The gap in r²SCAN+rVV10 is typically 20 to 30% too narrow, by our tests.", "With spin–orbit coupling a gap in r²SCAN+rVV10 is usually too narrow, so it needn't be nearer the real one than the gap without."], "caution": "Some of these results are doubtful; see the notes after them.", "values": {"net_doping_per_cm3": [1e+18, 1e+19, 1e+20, 1e+21], "seebeck_coefficient_microvolt_per_K": {"300 K": [459, 264, 101, 29], "600 K": [552, 355, 172, 57], "900 K": [610, 412, 223, 85]}, "seebeck_coefficient_with_scattering_by_density_of_states_microvolt_per_K": {"300 K": [406, 216, 66, 10], "600 K": [497, 301, 122, 22], "900 K": [549, 352, 165, 35]}, "conductivity_over_relaxation_time_1e18_per_ohm_m_s": {"300 K": [0.059, 0.59, 5.6, 45], "600 K": [0.056, 0.56, 5.4, 44], "900 K": [0.053, 0.53, 5.1, 43]}, "fermi_level_below_the_valence_band_top_eV": {"300 K": [-0.07, -0.01, 0.09, 0.4], "600 K": [-0.2, -0.08, 0.07, 0.39], "900 K": [-0.35, -0.17, 0.03, 0.37]}, "conductivity_mass_in_electron_masses": {"300 K": [0.48, 0.48, 0.5, 0.63], "600 K": [0.5, 0.51, 0.52, 0.64], "900 K": [0.53, 0.53, 0.55, 0.65]}, "seebeck_mass_in_electron_masses": {"300 K": [0.76, 0.76, 0.78, 0.96], "600 K": [0.79, 0.79, 0.81, 0.97], "900 K": [0.82, 0.82, 0.84, 0.99]}, "highest_power_factor_over_relaxation_time_1e10_W_per_m_K2_s": {"300 K": 5.9, "600 K": 17, "900 K": 32}, "doping_at_that_power_factor_per_cm3": {"300 K": 6e+19, "600 K": 2e+20, "900 K": 5e+20}, "seebeck_coefficient_at_that_power_factor_microvolt_per_K": {"300 K": 130, "600 K": 126, "900 K": 116}, "gap_of_these_bands_eV": 2.47}, "structure": {"cell": {"a": 5.972}, "sites": [["Zn", "3c", 0, 0.5, 0.5], ["Be", "1a", 0, 0, 0], ["Te", "4e", 0.2393, 0.2393, 0.2393]], "relaxed_in": "r²SCAN+rVV10", "starting_structure": "a calculated one, made by putting other elements into a structure from the Materials Project or the Crystallography Open Database and relaxing it with the learned potential PET-OMat"}, "ground_state": {"method": "r²SCAN+rVV10", "program": "dft", "energy_above_hull_meV_per_atom": 12, "magnetic_order": "none"}, "notes_on_the_results": {"notes": ["The bands are r²SCAN's, corrected by a fit to HSE06's own levels at 34 k-points. Near the edges the fit misses a point that is left out of it by about 5 meV, on average.", "The bands have a gap of 2.47 eV, against a gap of 2.04 eV in r²SCAN with spin–orbit coupling.", "Within 0.3 eV of their top, the valence bands have maxima at Γ (one valley, shared by 2 bands)."], "on_the_method": {"known_error": "In our only tests with gaps over 1 eV in r²SCAN, on three oxides and TiCoSb, whose gaps reach 2.2 eV, it fell short of all 14 measured coefficients, typically by a third."}}, "run_times": {"this_property": ["r²SCAN single point, 2 runs (8 atoms): 6 s (54 k-points) and 8 s (256 k-points) on 4 vCPUs (AMD EPYC).", "r²SCAN single point with band energies, 2 runs (8 atoms, 54 k-points): 5 s (bands at 4 k-points) and 8 s (bands at 19 k-points) on 4 vCPUs (AMD EPYC).", "r²SCAN+SOC single point with band energies, 3 runs (8 atoms, 54 k-points): from 14 s (bands at 19 k-points) to 30 s (bands at 54 k-points) on 16 vCPUs (AMD EPYC), summing to 69 s.", "r²SCAN+SOC single point with band energies, 2 runs (8 atoms, 54 k-points): 21 s (bands at 4 k-points) and 23 s (bands at 9 k-points) on 4 vCPUs (AMD EPYC).", "Gaussian-process model of a hybrid's correction to the bands, 3 runs: 1 to 2 s each on 4 vCPUs (AMD EPYC), summing to 5 s.", "HSE06+SOC single point with band energies, 2 runs (8 atoms, 3×3×3 k-mesh, light settings): 2.7 min (bands at 12 k-points) and 3.9 min (bands at 18 k-points) on 16 vCPUs (AMD EPYC).", "BoltzTraP2, band interpolation and Boltzmann transport (8 atoms, 22 bands, 119 irreducible k-points): 12 s on 4 vCPUs (AMD EPYC).", "BoltzTraP2, band interpolation and search for valleys (8 atoms, 22 bands, 119 irreducible k-points): 9 s on 4 vCPUs (AMD EPYC).", "Together these used 2.2 vCPU-hours."]}}